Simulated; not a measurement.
{"material": "amorphous Al₉₀Ti₁₀ oxide", "family": "amorphous high-κ oxides", "design": {"base": "Al", "second": "Ti", "second_percent": 10, "third": null, "third_percent": 0, "fourth": null, "fourth_percent": 0, "nitrogen": 0}, "nominal_atomic_percent": {"Al": 35.29, "O": 60.78, "Ti": 3.92}, "method": "One cell of this glass, which learned potentials quenched from the melt and DFT then relaxed. One cell's values scatter about the glass's. Springs kept the hot anions from pairing. So fast a quench leaves more disorder than a real glass has, and the composition may really crystallise or unmix. VASP then calculated the cells in r²SCAN+rVV10 at one k-point, without spin. A cell counts as relaxed if no force is over 0.15 eV/Å. A learned potential proposes how the ions follow a strain or a field, and directions in which it slides are pinned. That can leave one cell's modulus a fifth too high. The moduli are Voigt's averages, an upper bound. Neighbours are counted within 1.32 times the cation's usual distance to its three nearest anions, and their means are over the cations. The mean bond length averages each kind of bond's median. The formation energy is from the elements' crystals and molecules, whose runs had their own cutoff and k-meshes, with no correction. The electrons' responses are plain r²SCAN's. The spectrum is of independent electrons on a finer mesh, with the empty bands raised by HSE06's shift. Tauc's line is fitted where α is 30,000 to 200,000 per cm, and no gap is given where it ends well below the cells' lowest transitions. The index is at 633 nm, from ε∞ in a finite field, with that spectrum's dispersion.", "check_against_measurements": {"summary": "Against measurements on dense films and bulk glasses of oxides and oxynitrides, this method's mean error, and its root-mean-square error in a change, were: density 1% low and 5% (45 cases); Young's modulus 18% low and 21% (29 cases); index 1% high and 3% (34 cases); dielectric constant κ 3% low and 37% (76 cases); Tauc gap 13% low and 23% (31 cases, and 1 with no value). Over amorphous materials of all sorts, they were 1% high and 2% for 50 bond lengths, and 1% high and 13% for 53 coordination numbers. No formation energy or thermal conductivity was compared.", "properties": {"density": {"bar": "met", "least_change_taken_as_resolved": "12%"}, "Young's modulus": {"bar": "missed, with an error in a change of 21% (23% among films), against a bar of 11% and 64% for predicting no change", "least_change_taken_as_resolved": "26%"}, "refractive index": {"bar": "missed, with an error in a change of 4.1% among films, against a bar of 3.5% and 19% for predicting no change", "least_change_taken_as_resolved": "7%"}, "dielectric constant κ": {"bar": "missed, with an error in a change of 37% (45% among films), against a bar of 15% and 90% for predicting no change", "least_change_taken_as_resolved": "57%"}, "Tauc gap": {"bar": "missed, with an error in a change of 23%, against a bar of 9% and 39% for predicting no change", "least_change_taken_as_resolved": "26%"}, "mean bond length": {"bar": "missed, with an error in a change of 2.7% among films, against a bar of 2% and 22% for predicting no change", "least_change_taken_as_resolved": "4%"}, "mean coordination number": {"bar": "missed, with an error in a change of 13% (15% among films), against a bar of 10% and 69% for predicting no change", "least_change_taken_as_resolved": "17%"}}}, "atoms_in_the_cell": {"Al": 36, "O": 62, "Ti": 4}, "density_g_per_cm3": 3.358, "youngs_modulus_gpa": 179.507, "mean_coordination": 4.975, "mean_bond_length_angstrom": 1.845, "formation_energy_ev_per_atom": -3.235, "static_dielectric_constant": 10.419, "refractive_index": 1.774, "tauc_gap_ev": 4.516, "bulk_modulus_gpa": 135.201, "shear_modulus_gpa": 70.19, "electronic_dielectric_constant": 3.081, "hse06_gap_between_levels_at_gamma_ev": 4.708, "failures": [], "structure_from_the_learned_potential": {"cubic_cell_side_angstrom": 10.216, "positions_angstrom": {"Al": [[1.141, 7.044, 6.468], [9.249, 3.193, 6.735], [2.591, 9.961, 7.092], [6.448, 9.494, 0.272], [6.037, 6.611, 10.047], [9.675, 1.763, 4.098], [7.464, 0.241, 5.853], [1.343, 5.562, 8.723], [4.153, 8.199, 2.317], [4.991, 2.542, 6.035], [8.768, 6.236, 8.464], [9.475, 9.282, 0.014], [5.965, 4.7, 4.732], [8.24, 9.744, 2.892], [2.667, 2.7, 7.481], [6.595, 8.303, 7.417], [1.494, 3.017, 1.802], [3.019, 4.69, 4.854], [8.349, 3.775, 2.534], [8.477, 6.294, 5.795], [0.318, 9.457, 5.186], [3.795, 4.465, 9.79], [10.064, 7.277, 3.668], [7.833, 1.154, 8.286], [5.298, 7.271, 5.26], [0.624, 1.326, 9.253], [5.136, 9.932, 4.676], [9.292, 3.376, 9.819], [0.484, 4.6, 4.12], [4.466, 0.75, 8.905], [6.457, 2.595, 0.231], [2.696, 1.269, 4.392], [3.914, 7.47, 8.314], [2.358, 5.613, 1.874], [6.187, 1.852, 3.468], [6.718, 4.257, 8.075]], "O": [[8.655, 5.626, 1.697], [9.214, 0.518, 9.143], [1.601, 5.659, 5.325], [0.116, 6.091, 7.538], [8.256, 1.745, 6.637], [7.941, 7.217, 7.209], [3.679, 6.608, 2.078], [10.137, 2.864, 8.231], [9.868, 7.593, 5.459], [9.747, 5.085, 9.629], [1.598, 6.189, 0.185], [4.372, 6.208, 9.547], [0.028, 8.312, 1.43], [8.424, 7.966, 3.234], [6.178, 8.223, 9.265], [0.786, 6.15, 2.599], [5.802, 4.041, 6.582], [2.402, 6.804, 7.795], [2.801, 4.078, 0.996], [5.631, 1.991, 1.707], [5.032, 9.438, 1.273], [5.956, 1.143, 5.556], [5.092, 7.3, 7.042], [5.374, 3.734, 9.568], [10.153, 3.236, 5.239], [6.656, 0.074, 3.445], [6.191, 0.848, 9.542], [3.773, 9.363, 8.328], [2.176, 1.535, 2.515], [6.847, 4.66, 3.107], [1.343, 8.886, 6.567], [5.253, 3.153, 4.333], [7.961, 2.394, 3.655], [0.933, 10.112, 0.153], [8.039, 3.127, 0.922], [4.446, 5.673, 4.877], [0.553, 2.575, 0.34], [3.06, 3.009, 5.715], [7.15, 5.627, 9.137], [7.984, 9.596, 1.038], [9.743, 0.586, 2.621], [4.606, 8.332, 4.005], [10.154, 3.431, 2.756], [4.311, 0.972, 3.588], [1.851, 1.175, 7.903], [7.595, 2.858, 8.853], [1.016, 0.924, 4.843], [8.278, 4.707, 6.949], [8.906, 10.186, 4.851], [2.199, 4.218, 3.356], [9.217, 7.602, 9.594], [0.923, 8.718, 3.685], [6.834, 6.338, 4.897], [3.474, 0.162, 5.647], [3.536, 1.371, 0.024], [2.545, 4.163, 8.481], [6.275, 7.04, 1.516], [4.32, 1.97, 7.644], [6.314, 8.868, 5.651], [7.306, 9.893, 7.554], [2.868, 9.425, 2.096], [9.203, 5.602, 4.268]], "Ti": [[3.979, 0.83, 1.673], [7.404, 6.426, 2.782], [10.072, 6.543, 0.807], [1.067, 9.814, 2.053]]}}, "structure_relaxed_by_dft": {"cubic_cell_side_angstrom": 10.214, "positions_angstrom": {"Al": [[1.139, 7.042, 6.466], [9.251, 3.192, 6.736], [2.592, 9.954, 7.089], [6.448, 9.494, 0.271], [6.032, 6.608, 10.043], [9.672, 1.769, 4.089], [7.459, 0.246, 5.85], [1.335, 5.557, 8.715], [4.152, 8.205, 2.312], [4.988, 2.543, 6.03], [8.759, 6.239, 8.463], [9.482, 9.28, 0.019], [5.966, 4.699, 4.742], [8.231, 9.739, 2.889], [2.656, 2.701, 7.477], [6.587, 8.305, 7.419], [1.498, 3.02, 1.804], [3.024, 4.69, 4.842], [8.35, 3.778, 2.535], [8.477, 6.287, 5.803], [0.309, 9.45, 5.185], [3.798, 4.46, 9.784], [10.067, 7.263, 3.673], [7.838, 1.154, 8.281], [5.295, 7.275, 5.26], [0.632, 1.325, 9.257], [5.134, 9.93, 4.67], [9.293, 3.372, 9.816], [0.486, 4.591, 4.129], [4.471, 0.755, 8.9], [6.459, 2.591, 0.233], [2.696, 1.265, 4.39], [3.903, 7.469, 8.316], [2.365, 5.615, 1.87], [6.18, 1.852, 3.472], [6.716, 4.25, 8.081]], "O": [[8.658, 5.615, 1.707], [9.22, 0.511, 9.133], [1.602, 5.659, 5.317], [0.105, 6.09, 7.532], [8.257, 1.745, 6.631], [7.932, 7.219, 7.21], [3.692, 6.612, 2.056], [10.143, 2.86, 8.229], [9.863, 7.589, 5.458], [9.745, 5.084, 9.628], [1.591, 6.189, 0.183], [4.369, 6.202, 9.54], [0.034, 8.311, 1.432], [8.43, 7.958, 3.224], [6.177, 8.22, 9.265], [0.789, 6.143, 2.592], [5.808, 4.037, 6.58], [2.391, 6.807, 7.798], [2.799, 4.081, 0.99], [5.632, 1.997, 1.708], [5.032, 9.437, 1.273], [5.957, 1.154, 5.537], [5.081, 7.306, 7.041], [5.378, 3.729, 9.565], [10.155, 3.231, 5.243], [6.651, 0.074, 3.439], [6.192, 0.854, 9.55], [3.774, 9.363, 8.328], [2.18, 1.538, 2.519], [6.855, 4.662, 3.119], [1.344, 8.882, 6.558], [5.236, 3.164, 4.325], [7.955, 2.396, 3.659], [0.939, 10.108, 0.161], [8.039, 3.13, 0.926], [4.447, 5.679, 4.876], [0.552, 2.574, 0.348], [3.052, 3.015, 5.712], [7.15, 5.625, 9.138], [7.985, 9.591, 1.037], [9.729, 0.586, 2.617], [4.596, 8.331, 4.002], [10.151, 3.416, 2.767], [4.311, 0.976, 3.585], [1.854, 1.166, 7.904], [7.6, 2.856, 8.853], [1.014, 0.916, 4.826], [8.276, 4.702, 6.95], [8.899, 10.176, 4.847], [2.197, 4.217, 3.347], [9.217, 7.596, 9.602], [0.917, 8.709, 3.682], [6.835, 6.341, 4.901], [3.476, 0.155, 5.643], [3.538, 1.371, 0.022], [2.547, 4.162, 8.479], [6.294, 7.04, 1.51], [4.314, 1.967, 7.632], [6.309, 8.871, 5.647], [7.281, 9.903, 7.554], [2.868, 9.432, 2.103], [9.206, 5.597, 4.271]], "Ti": [[3.978, 0.833, 1.676], [7.4, 6.428, 2.79], [10.068, 6.539, 0.81], [1.065, 9.814, 2.067]]}}, "run_times": ["melt and quench on the learned potential PET-MAD-S 1.6 (with VASP's single points, to correct its pressure), 6 runs (102 atoms): 6,731 to 7,013 s each on 4 vCPUs (AMD EPYC).", "r²SCAN+rVV10 relaxation in VASP, 6 runs (102 atoms): 278 to 685 s each on 16 vCPUs (AMD EPYC, Intel Xeon).", "r²SCAN response to a field in VASP, 4 runs (102 atoms): 562 to 1,607 s each on 16 vCPUs (AMD EPYC, Intel Xeon).", "r²SCAN+rVV10 force constants in VASP, 4 runs (102 atoms): 530 to 889 s each on 16 vCPUs (AMD EPYC).", "r²SCAN+rVV10 elastic constants in VASP, 6 runs (102 atoms): 669 to 1,387 s each on 16 vCPUs (AMD EPYC, Intel Xeon).", "HSE06 levels in VASP, 4 runs (102 atoms): 105 to 426 s each on 16 vCPUs (AMD EPYC, Intel Xeon).", "r²SCAN optical spectrum in VASP, 4 runs (102 atoms): 461 to 721 s each on 16 vCPUs (AMD EPYC, Intel Xeon)."]}